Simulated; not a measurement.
{"formula": "Nb4GaGe", "space_group": "P4/mcc", "property": "plasma frequency and Fermi velocity", "method": {"name": "r²SCAN", "program": "The DFT code and BoltzTraP2 26.3.1", "known_error": "In our tests on 28 metals, its plasma frequencies missed the measured ones by 13% in the median and were mostly too high, most of all in the magnets Fe and FeSn, at 1.7 and 2.6 times the measured."}, "notes": ["BoltzTraP2 interpolated the bands from 648 irreducible k-points. The sums over the Fermi surface are at 300 K, without spin–orbit coupling. The plasma frequency is Drude's, unscreened. All electrons are taken to have one mean free path λ, which isn't calculated. Correlations that make electrons heavier are left out."], "structure": {"cell": {"a": 6.242, "c": 5.244}, "sites": [["Nb", "8m", 0.1585, 0.3437, 0], ["Ga", "2a", 0, 0, 0.25], ["Ge", "2c", 0.5, 0.5, 0.25]], "relaxed_in": "r²SCAN", "starting_structure": "a calculated one from the Alexandria database"}, "values": {"plasma_frequency_eV": 3.62, "rms_fermi_velocity_1e5_m_per_s": 3.71, "resistivity_times_mean_free_path_1e-16_ohm_m2": 14.7, "lowest_plasma_frequency_eV": 2.98, "highest_plasma_frequency_eV": 4.65, "resistivity_times_mean_free_path_along_best_axis_1e-16_ohm_m2": 8.68, "resistivity_times_mean_free_path_along_worst_axis_1e-16_ohm_m2": 22.4}, "ground_state": {"method": "r²SCAN", "program": "dft", "energy_above_hull_meV_per_atom": 59, "magnetic_order": "none"}, "notes_on_the_results": {"notes": ["The plasma frequency is 2.98 eV in the ab plane and 4.65 along c, with a root mean square of 3.62. On their own k-mesh, these sums have 0.62 states per eV and atom at the Fermi level.", "The resistivity times λ is 22.4 × 10⁻¹⁶ Ω m² in the ab plane and 8.68 along c, with a harmonic mean of 14.7."]}, "run_times": {"this_property": ["r²SCAN single point with band energies (12 atoms, 250 k-points, bands at 48 k-points): 18 s on 4 vCPUs (AMD EPYC).", "r²SCAN single point with band energies, 6 runs (12 atoms, 250 k-points): from 10 s (bands at 112 k-points) to 19 s (bands at 648 k-points) on 16 vCPUs (AMD EPYC), summing to 91 s.", "BoltzTraP2, band interpolation and Boltzmann transport, 4 runs (12 atoms, 7 bands): from 4 s (48 irreducible k-points) to 5 s (648 irreducible k-points) on 4 vCPUs (Intel Xeon), summing to 18 s.", "Together these used 27 vCPU-minutes."]}}